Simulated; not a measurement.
{"formula": "K3NaP2O6F2", "space_group": "P-3m1", "property": "Seebeck coefficient against doping and temperature", "of": {"carriers": "electrons"}, "method": {"name": "Boltzmann equation at a constant relaxation time, on HSE06's bands with spin–orbit coupling, as our own script fitted them to its levels and r²SCAN's", "program": "The DFT code and BoltzTraP2 26.3.1", "known_error": "In our only tests with gaps over 1 eV in r²SCAN, on three oxides and TiCoSb, whose gaps reach 2.2 eV, it fell short of all 14 measured coefficients, typically by a third."}, "notes": ["BoltzTraP2 interpolated the bands from 61 k-points that symmetry leaves distinct, and misses further points near the edges by about 1 meV.", "Each mass is that of one parabolic band with as many electrons and the same conductivity or Seebeck coefficient.", "The values without an axis are for grains of all orientations side by side.", "While one sign of carrier conducts, the coefficient depends on how the relaxation time changes with energy, and not on its length. The second set of values has scattering in proportion to the density of states, which in doped crystals missed measurements by more, nearly always falling short, and sometimes had the wrong sign.", "The highest power factor is sought among the dopings of 10¹⁷ to 10²¹ per cm³ that give the coefficient the carriers' own sign, and leave the Fermi level within 0.5 eV of the gap.", "Doping only moves the Fermi level in the static crystal's bands, which is crude at 10²¹ per cm³. Phonon drag and polarons are left out, and whether the crystal can be so doped or so heated isn't calculated.", "The remaining notes are on the crystal's structure and ground state.", "The gap in r²SCAN is typically 20 to 30% too narrow, by our tests."], "caution": "Some of these results are doubtful; see the notes after them.", "values": {"net_doping_per_cm3": [1e+18, 1e+19, 1e+20, 1e+21], "seebeck_coefficient_microvolt_per_K": {"300 K": [-410, -219, -71, null], "600 K": [-500, -304, -129, null], "900 K": [-553, -356, -171, null]}, "seebeck_coefficient_with_scattering_by_density_of_states_microvolt_per_K": {"300 K": [-361, -176, -48, null], "600 K": [-453, -259, -94, null], "900 K": [-505, -309, -130, null]}, "seebeck_coefficient_by_axis_microvolt_per_K": {"a": {"300 K": [-410, -219, -71, null], "600 K": [-500, -304, -128, null], "900 K": [-553, -356, -171, null]}, "c": {"300 K": [-410, -218, -72, null], "600 K": [-500, -304, -129, null], "900 K": [-553, -356, -171, null]}}, "conductivity_over_relaxation_time_1e18_per_ohm_m_s": {"300 K": [0.053, 0.53, 5.2, null], "600 K": [0.052, 0.52, 5.1, null], "900 K": [0.052, 0.51, 5.1, null]}, "conductivity_over_relaxation_time_by_axis_1e18_per_ohm_m_s": {"a": {"300 K": [0.05, 0.5, 4.9, null], "600 K": [0.049, 0.49, 4.8, null], "900 K": [0.048, 0.48, 4.7, null]}, "c": {"300 K": [0.06, 0.6, 5.8, null], "600 K": [0.059, 0.59, 5.8, null], "900 K": [0.058, 0.58, 5.7, null]}}, "fermi_level_above_the_conduction_band_bottom_eV": {"300 K": [-0.06, 0.01, 0.14, null], "600 K": [-0.17, -0.04, 0.13, null], "900 K": [-0.3, -0.12, 0.1, null]}, "conductivity_mass_in_electron_masses": {"300 K": [0.53, 0.53, 0.54, null], "600 K": [0.54, 0.54, 0.55, null], "900 K": [0.55, 0.55, 0.56, null]}, "seebeck_mass_in_electron_masses": {"300 K": [0.52, 0.52, 0.53, null], "600 K": [0.53, 0.53, 0.53, null], "900 K": [0.53, 0.53, 0.53, null]}, "highest_power_factor_over_relaxation_time_1e10_W_per_m_K2_s": {"300 K": 3.0, "600 K": 8.5, "900 K": 15}, "doping_at_that_power_factor_per_cm3": {"300 K": 3e+19, "600 K": 1e+20, "900 K": 2e+20}, "seebeck_coefficient_at_that_power_factor_microvolt_per_K": {"300 K": -130, "600 K": -131, "900 K": -132}, "gap_of_these_bands_eV": 6.51}, "structure": {"cell": {"a": 5.73, "c": 7.351}, "sites": [["K", "1a", 0, 0, 0], ["K", "2d", "1/3", "2/3", 0.3317], ["Na", "1b", 0, 0, 0.5], ["P", "2d", "1/3", "2/3", 0.7554], ["O", "6i", 0.1857, 0.8143, 0.7062], ["F", "2d", "1/3", "2/3", 0.9771]], "relaxed_in": "r²SCAN", "starting_structure": "a measured one from the Crystallography Open Database"}, "ground_state": {"method": "r²SCAN", "program": "dft", "energy_above_hull_meV_per_atom": 0, "magnetic_order": "none"}, "notes_on_the_results": {"notes": ["The bands are r²SCAN's, corrected by a fit to HSE06's own levels at 47 k-points. Near the edges the fit misses a point that is left out of it by about 1 meV, on average.", "The bands have a gap of 6.51 eV, against a gap of 5.44 eV in r²SCAN with spin–orbit coupling.", "Within 0.3 eV of their bottom, the conduction bands have minima at Γ (one valley).", "A null Seebeck coefficient at one doping is where the Fermi level would lie over 0.5 eV beyond the gap, which wasn't calculated."]}, "run_times": {"this_property": ["r²SCAN+SOC single point with band energies, 4 runs (14 atoms, 48 k-points): from 6 s (bands at 6 k-points) to 18 s (bands at 42 k-points) on 16 vCPUs, summing to 43 s.", "Gaussian-process model of a hybrid's correction to the bands, 3 runs: 1 s each on 4 vCPUs (AMD EPYC), summing to 3 s.", "HSE06+SOC single point with band energies, 2 runs (14 atoms, 18 k-points, light settings): 90 s (bands at 23 k-points) and 1.8 min (bands at 18 k-points) on 16 vCPUs (AMD EPYC).", "BoltzTraP2, band interpolation and Boltzmann transport (14 atoms, 7 bands, 61 irreducible k-points): 4 s on 4 vCPUs (AMD EPYC).", "BoltzTraP2, band interpolation and search for valleys (14 atoms, 7 bands, 61 irreducible k-points): 2 s on 4 vCPUs (AMD EPYC).", "Together these used 65 vCPU-minutes."]}}